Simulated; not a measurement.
{"formula": "La2MgMoO6", "space_group": "P-1", "property": "altermagnetism and spin splitting", "method": {"name": "r²SCAN+U (U = 2.7 eV on Mo)", "program": "dft", "known_error": "Its classing of a given order agreed with a second analysis for all 137 antiferromagnets in our tests, so it is as sure as the calculated order and structure."}, "notes": ["The remaining notes are on the crystal's structure and ground state.", "The gap in r²SCAN+U may be too narrow, but a U on Mo or W can also open a gap in a crystal that is really a metal.", "r²SCAN+U can choose the wrong magnetic order, or give one to a crystal that really has none."], "caution": "The crystal's structure or ground state is in some doubt; see the notes after the results.", "values": {"is_altermagnet": false, "largest_spin_moment_within_a_sphere_μB": 1.07}, "structure": {"cell": {"a": 5.607, "b": 5.604, "c": 5.598, "alpha": 90.17, "beta": 118.8, "gamma": 119.79}, "sites": [["La", "2i", 0.4898, 0.7377, 0.2357], ["Mg", "1a", 0, 0, 0], ["Mo", "1g", 0, 0.5, 0.5], ["O", "2i", 0.0138, 0.6993, 0.8088], ["O", "2i", 0.0888, 0.8392, 0.3488], ["O", "2i", 0.4966, 0.3063, 0.1987]], "relaxed_in": "r²SCAN+U (U = 2.7 eV on Mo)", "starting_structure": "a calculated one from the Alexandria database"}, "ground_state": {"method": "r²SCAN+U", "program": "dft", "energy_above_hull_meV_per_atom": 0, "magnetic_order": "antiferromagnetic"}, "notes_on_the_results": {"notes": ["In the calculated order, spins are opposed in 1/3 of the Mo–Mo pairs at 5.60 Å and in all at 5.62 Å. The real crystal's pattern can be another.", "It isn't an altermagnet, since a translation takes one spin's atoms to the other's, which makes the two spins' bands the same at every k-point. None of the orders that were searched is one.", "The remaining notes are on the crystal's structure and ground state.", "Learned potentials relaxed some other structures of this formula and put them higher, and DFT didn't calculate them, so one may still be lower."]}}